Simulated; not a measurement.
{"material": "amorphous SiO₂/largely crystalline HfO₂ with an oxide layer of 50% Al and 50% Ra", "family": "dipole layers between amorphous silica and largely crystalline hafnia", "design": {"dopant": "Ra", "codopant": "Al", "share": 50}, "added_cations_1e14_per_cm2": {"Al": 3.63, "Ra": 3.63}, "method": "Learned potentials made this structure. NEP89 quenched the two films, and PET-MAD relaxed them, and then, with every mass set to 25 u, melted the middle of the stack at 5000 K, held it at 3200 K for 4.5 ps, cooled it to 1400 K in 9 ps and then to 100 K, and relaxed it. r²SCAN at 500 eV (PAW, Γ point, dipole correction) then relaxed it for up to 12 steps, towards 0.12 eV/Å. Atoms tagged 0 stayed where the potentials put them, and those tagged 2 moved as one body. The undoped stacks' and crystalline oxides' values were calculated beforehand in the DFT code, with the same PAW files. A threshold shift is the vacuum step of a blank, which is the same stack with a layer of HfO₂, less this stack's.", "check_against_measurements": "This method missed its check: for six elements, differences between mean shifts were 0.32 V off, where 0.25 was allowed and predicting no change gives 0.44. That supports a large change's direction, and not its size. The other quantities are unchecked. Measured with Al alone, in other stacks: +40 mV for each 10¹⁴/cm² (Suarez-Segovia et al., IEEE Electron Device Letters), and +0.12 V for 0.56 nm of its oxide (Zheng et al., IEEE Transactions on Electron Devices, 2022). No measured shift was compared for Ra.", "limits": "There is no silicon channel, gate metal or fixed charge, and the layer was put at the interface by hand. The potentials have no explicit long-range electrostatics. PET-MAD's energies favour large dipoles more than r²SCAN's do, so it probably exaggerates differences between layers. The slab's free faces can set its gap. The melt's height is fixed by an assumed volume for each oxide, which the added thickness mostly repeats.", "note": "This is one small glass. Its step scatters from glass to glass by 0.6 to 1.2 V, depending on the layer, so only the mean of many is a prediction. A state's shares are as the DFT code divides it among the atoms, and another division would give other shares.", "zero_of_the_shifts": "The blank only adds HfO₂ to HfO₂, which should shift nothing, yet its vacuum step lies 0.26 ± 0.05 V from that of the stack with no layer, for an unknown cause. So the zero of these shifts is unsure by about that much, and those from the blank were mostly more negative than the measured ones.", "threshold_shift_of_all_cells_V": {"mean": -0.494, "standard_error": 0.077, "cells": 127, "mean_from_the_stack_with_no_layer": -0.227}, "r2SCAN": {"vacuum_step_hafnia_less_silica_eV": -0.806, "slab_gap_eV": 4.051, "highest_filled_state_shares": {"O": 0.95, "Si": 0.0, "Hf": 0.05, "Ra": 0.0, "Al": 0.0}, "lowest_empty_state_shares": {"O": 0.59, "Si": 0.02, "Hf": 0.27, "Ra": 0.11, "Al": 0.02}, "threshold_shift_V": -0.484, "largest_force_left_eV_per_angstrom": 0.084, "dopants": {"Al": {"effective_coordination_number": 3.96, "oxygen_bond_angstrom": 1.77, "share_of_its_oxygens_on_Si": 0.5, "share_of_its_oxygens_on_Hf": 0.43}, "Ra": {"effective_coordination_number": 6.08, "oxygen_bond_angstrom": 2.816, "share_of_its_oxygens_on_Si": 0.24, "share_of_its_oxygens_on_Hf": 0.71}}, "Si_O_Si_bridges": 44, "oxygens_on_one_Si": 8, "O_O_bonds": 0}, "structure_from_the_learned_potentials": {"cell_angstrom": [10.5, 10.5, 29.0], "elements": "O Si O Si O O O Si Si Si Si O O O O O O O Si O O O O O O O O Si Si O O O Si Si Si Si O O O O O Si O Si Si O O Si O O O Si Si Si O O Si O O O O O O O O O O Si Si O O Si O O O Hf Hf O O O O Hf Hf O O Hf O O O Hf Hf O Hf O O O O O O Hf Hf Hf O Hf Hf O O O O O O O O O Hf Hf Hf O O O O Hf Hf O O O Hf O O Hf O Hf Hf O Hf O O O O Hf O O O O O O O Ra O Ra Ra O Al O O Ra Al O O Al Al O", "tags": "000111001000100001110011001000101100001100001110000111111100111110111110122111221122221221111121112222111211111111122221222222111121212122122222111111111111111111", "positions_angstrom": [[5.39, 8.342, 5.661], [2.246, 3.444, 5.744], [2.34, 6.485, 7.728], [3.492, 9.089, 10.695], [8.101, 3.984, 10.861], [7.486, 0.107, 10.321], [1.194, 2.421, 5.027], [0.856, 8.887, 6.243], [7.9, 3.314, 9.422], [4.861, 2.137, 6.359], [2.404, 6.354, 6.099], [0.125, 1.775, 7.352], [0.455, 8.603, 12.2], [1.341, 10.381, 5.805], [5.27, 7.155, 7.976], [6.27, 3.005, 6.371], [5.158, 4.375, 8.219], [4.254, 3.079, 10.375], [1.895, 1.309, 11.04], [6.152, 5.831, 11.302], [3.773, 2.955, 5.452], [7.704, 4.504, 8.255], [8.78, 9.719, 12.376], [3.815, 4.86, 12.238], [3.962, 6.274, 5.731], [1.108, 8.76, 7.84], [2.418, 8.091, 10.001], [6.443, 4.4, 7.224], [5.823, 9.786, 6.274], [7.312, 9.922, 5.685], [9.983, 10.107, 10.025], [1.628, 7.661, 5.504], [5.416, 5.114, 12.54], [8.751, 0.428, 9.325], [0.986, 2.712, 8.332], [5.941, 8.342, 8.832], [6.418, 5.698, 6.232], [5.719, 9.681, 7.903], [2.97, 0.121, 10.775], [9.863, 9.045, 14.806], [4.353, 1.982, 7.91], [0.433, 1.247, 5.848], [5.031, 0.62, 5.801], [8.786, 10.09, 6.238], [10.288, 9.929, 11.597], [4.903, 8.818, 10.009], [3.817, 8.742, 12.282], [1.553, 7.498, 8.742], [9.752, 8.802, 5.975], [9.444, 0.815, 5.386], [1.853, 4.984, 5.409], [3.107, 3.848, 11.165], [0.656, 5.064, 10.008], [5.268, 9.115, 13.047], [0.671, 0.738, 11.95], [2.339, 2.627, 11.905], [7.486, 0.253, 11.946], [6.496, 2.479, 9.383], [0.121, 3.906, 8.979], [8.699, 10.322, 7.853], [7.168, 7.772, 9.782], [8.546, 6.934, 12.03], [6.049, 3.656, 12.952], [0.406, 6.557, 9.402], [1.559, 1.831, 9.552], [2.088, 3.343, 7.343], [2.265, 4.775, 10.165], [7.086, 7.178, 11.32], [5.018, 2.962, 8.994], [8.922, 2.037, 9.278], [8.026, 1.628, 12.512], [5.295, 6.881, 6.374], [5.779, 9.416, 18.366], [7.695, 0.599, 23.969], [7.367, 9.349, 22.156], [2.828, 4.709, 17.473], [5.43, 4.024, 15.143], [0.833, 0.742, 20.33], [10.136, 0.604, 23.918], [4.838, 9.355, 21.96], [1.581, 0.915, 15.594], [9.506, 2.169, 19.823], [1.005, 4.099, 22.444], [2.444, 4.098, 23.971], [4.886, 7.604, 23.918], [8.841, 5.849, 23.544], [3.5, 4.207, 19.378], [7.695, 4.099, 23.973], [2.118, 2.349, 22.157], [7.483, 4.397, 18.688], [7.269, 9.213, 19.785], [2.089, 8.172, 16.18], [4.865, 5.746, 19.823], [2.924, 2.574, 17.627], [2.445, 0.598, 23.971], [1.824, 3.924, 15.774], [0.364, 9.25, 17.856], [2.742, 9.028, 19.275], [7.367, 2.35, 22.157], [3.59, 5.848, 23.546], [3.59, 9.348, 23.544], [6.255, 4.1, 22.446], [0.994, 4.07, 20.351], [10.258, 5.599, 19.712], [10.382, 9.39, 19.819], [2.117, 9.349, 22.156], [3.633, 1.048, 19.714], [5.889, 7.74, 20.375], [4.237, 5.209, 16.171], [0.401, 2.425, 18.463], [6.146, 4.231, 20.276], [3.612, 6.598, 18.332], [6.794, 3.857, 16.508], [8.882, 4.129, 20.193], [2.174, 2.434, 19.555], [1.004, 0.599, 22.445], [8.841, 2.35, 23.546], [10.136, 4.104, 23.915], [10.09, 2.356, 21.96], [8.837, 8.043, 19.609], [7.696, 7.599, 23.97], [1.005, 7.599, 22.443], [8.84, 9.349, 23.545], [2.445, 7.598, 23.969], [10.089, 9.358, 21.959], [10.089, 5.858, 21.959], [4.374, 9.781, 19.978], [6.186, 0.358, 20.391], [8.028, 2.458, 18.425], [1.935, 7.651, 18.182], [2.117, 5.848, 22.156], [0.79, 9.661, 15.959], [6.255, 7.599, 22.445], [8.797, 0.166, 19.683], [6.254, 0.598, 22.444], [6.166, 5.886, 18.359], [7.368, 5.848, 22.158], [10.136, 7.604, 23.915], [0.818, 7.468, 20.119], [3.59, 2.348, 23.546], [4.84, 2.355, 21.962], [4.885, 4.103, 23.917], [4.886, 0.601, 23.917], [4.839, 5.858, 21.961], [6.384, 8.076, 12.458], [9.035, 5.483, 18.066], [1.14, 5.734, 18.052], [2.378, 6.79, 13.811], [8.676, 4.239, 13.53], [9.715, 3.742, 15.998], [6.045, 7.522, 16.355], [10.235, 6.522, 13.875], [7.732, 3.296, 12.422], [4.291, 2.432, 15.34], [5.447, 5.828, 13.98], [5.629, 1.543, 17.741], [9.632, 8.101, 13.312], [6.0, 10.496, 12.537], [0.14, 4.978, 11.506], [2.586, 2.311, 15.872], [9.49, 5.499, 12.66], [4.993, 9.022, 14.588]]}, "structure_after_r2SCAN": {"cell_angstrom": [10.5, 10.5, 29.0], "elements": "O Si O Si O O O Si Si Si Si O O O O O O O Si O O O O O O O O Si Si O O O Si Si Si Si O O O O O Si O Si Si O O Si O O O Si Si Si O O Si O O O O O O O O O O Si Si O O Si O O O Hf Hf O O O O Hf Hf O O Hf O O O Hf Hf O Hf O O O O O O Hf Hf Hf O Hf Hf O O O O O O O O O Hf Hf Hf O O O O Hf Hf O O O Hf O O Hf O Hf Hf O Hf O O O O Hf O O O O O O O Ra O Ra Ra O Al O O Ra Al O O Al Al O", "tags": "000111001000100001110011001000101100001100001110000111111100111110111110122111221122221221111121112222111211111111122221222222111121212122122222111111111111111111", "positions_angstrom": [[5.39, 8.342, 5.661], [2.246, 3.444, 5.744], [2.34, 6.485, 7.728], [3.478, 9.084, 10.691], [8.041, 4.017, 10.847], [7.433, 0.104, 10.269], [1.194, 2.421, 5.027], [0.856, 8.887, 6.243], [7.883, 3.317, 9.426], [4.861, 2.137, 6.359], [2.404, 6.354, 6.099], [0.125, 1.775, 7.352], [0.39, 8.648, 12.242], [1.341, 10.381, 5.805], [5.27, 7.155, 7.976], [6.27, 3.005, 6.371], [5.158, 4.375, 8.219], [4.258, 3.106, 10.378], [1.877, 1.306, 11.035], [6.088, 5.886, 11.317], [3.773, 2.955, 5.452], [7.704, 4.504, 8.255], [8.709, 9.791, 12.344], [3.734, 4.903, 12.219], [3.962, 6.274, 5.731], [1.108, 8.76, 7.84], [2.405, 8.094, 9.99], [6.443, 4.4, 7.224], [5.823, 9.786, 6.274], [7.312, 9.922, 5.685], [9.956, 10.12, 10.033], [1.628, 7.661, 5.504], [5.326, 5.182, 12.55], [8.729, 0.432, 9.327], [0.986, 2.712, 8.332], [5.941, 8.342, 8.832], [6.418, 5.698, 6.232], [5.719, 9.681, 7.903], [2.954, 0.117, 10.783], [9.617, 9.071, 14.793], [4.353, 1.982, 7.91], [0.433, 1.247, 5.848], [5.031, 0.62, 5.801], [8.786, 10.09, 6.238], [10.228, 9.962, 11.618], [4.884, 8.82, 9.987], [3.796, 8.692, 12.251], [1.553, 7.498, 8.742], [9.752, 8.802, 5.975], [9.444, 0.815, 5.386], [1.853, 4.984, 5.409], [3.084, 3.862, 11.15], [0.645, 5.07, 10.007], [5.22, 9.128, 13.018], [0.636, 0.768, 11.933], [2.326, 2.634, 11.882], [7.399, 0.28, 11.896], [6.487, 2.474, 9.363], [0.121, 3.906, 8.979], [8.699, 10.322, 7.853], [7.163, 7.776, 9.775], [8.524, 6.947, 12.018], [5.955, 3.729, 12.972], [0.398, 6.554, 9.377], [1.568, 1.82, 9.535], [2.088, 3.343, 7.343], [2.252, 4.761, 10.116], [7.063, 7.205, 11.325], [5.011, 2.965, 8.998], [8.909, 2.042, 9.283], [7.886, 1.682, 12.433], [5.295, 6.881, 6.374], [5.364, 9.444, 18.374], [7.208, 0.62, 23.973], [6.88, 9.37, 22.16], [2.455, 4.767, 17.419], [5.106, 4.08, 15.126], [0.369, 0.77, 20.33], [9.649, 0.625, 23.922], [4.352, 9.376, 21.963], [1.263, 0.973, 15.59], [9.113, 2.197, 19.791], [0.518, 4.12, 22.448], [1.957, 4.119, 23.975], [4.398, 7.624, 23.922], [8.354, 5.87, 23.548], [3.05, 4.257, 19.36], [7.208, 4.12, 23.977], [1.631, 2.37, 22.16], [7.073, 4.412, 18.703], [6.834, 9.266, 19.801], [1.774, 8.27, 16.216], [4.438, 5.773, 19.813], [2.57, 2.643, 17.585], [1.958, 0.619, 23.974], [1.511, 3.993, 15.726], [-0.038, 9.274, 17.86], [2.289, 8.976, 19.373], [6.88, 2.371, 22.161], [3.103, 5.869, 23.549], [3.104, 9.368, 23.548], [5.768, 4.121, 22.45], [0.546, 4.067, 20.352], [9.836, 5.619, 19.707], [9.945, 9.416, 19.813], [1.63, 9.37, 22.16], [3.161, 1.02, 19.644], [5.42, 7.771, 20.377], [3.868, 5.284, 16.078], [0.016, 2.461, 18.423], [5.699, 4.25, 20.285], [3.198, 6.626, 18.298], [6.432, 3.925, 16.5], [8.46, 4.149, 20.204], [1.785, 2.476, 19.501], [0.517, 0.62, 22.449], [8.354, 2.37, 23.55], [9.649, 4.125, 23.919], [9.603, 2.377, 21.964], [8.39, 8.086, 19.609], [7.209, 7.62, 23.974], [0.518, 7.62, 22.446], [8.353, 9.37, 23.549], [1.958, 7.618, 23.972], [9.602, 9.379, 21.963], [9.602, 5.879, 21.963], [3.948, 9.767, 19.951], [5.726, 0.391, 20.408], [7.653, 2.488, 18.407], [1.512, 7.669, 18.183], [1.63, 5.868, 22.16], [0.47, 9.731, 15.994], [5.768, 7.62, 22.448], [8.368, 0.198, 19.664], [5.767, 0.619, 22.448], [5.726, 5.867, 18.362], [6.881, 5.869, 22.162], [9.649, 7.625, 23.919], [0.353, 7.474, 20.123], [3.103, 2.369, 23.55], [4.353, 2.376, 21.966], [4.398, 4.124, 23.921], [4.399, 0.622, 23.92], [4.352, 5.879, 21.965], [6.384, 8.128, 12.45], [8.6, 5.553, 18.111], [0.732, 5.747, 18.019], [2.354, 6.83, 13.926], [8.603, 4.282, 13.498], [9.413, 3.866, 16.061], [5.729, 7.518, 16.407], [10.182, 6.541, 13.883], [7.633, 3.358, 12.418], [3.95, 2.506, 15.282], [5.277, 5.915, 13.973], [5.199, 1.6, 17.777], [9.563, 8.099, 13.319], [5.905, 10.517, 12.466], [0.134, 4.994, 11.504], [2.255, 2.383, 15.823], [9.475, 5.512, 12.662], [4.922, 9.066, 14.551]]}, "run_times": ["melt and quench of 2 cells with the learned potential PET-MAD, 64 runs (162 atoms): 1,942 to 4,843 s each on 4 vCPUs (AMD EPYC, Intel Xeon).", "r²SCAN relaxation, 128 runs (162 atoms): 213 to 3,487 s each on 16 vCPUs (AMD EPYC, Intel Xeon).", "HSE06 single point, 4 runs (162 atoms): 489 to 642 s each on 16 vCPUs (AMD EPYC)."]}